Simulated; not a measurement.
{"formula": "Ta3O7F", "space_group": "Cmmm", "property": "lattice thermal conductivity", "of": {"temperature_K": 300}, "method": {"name": "harmonic phonons by finite displacements in r²SCAN", "program": "Our DFT code for the forces and phonopy 4.13 for the interpolation, with our own scripts for the force constants and sums", "known_error": "In our tests of r²SCAN, 11 of 136 crystals with a measured structure had an imaginary mode, and in 7 crystals whose lowest mode was at 20i to 73i cm⁻¹, VASP's lay within 9 cm⁻¹ of it."}, "notes": ["The values leave out spin–orbit coupling.", "The remaining notes are on the crystal's structure and ground state.", "The gap in r²SCAN is typically 20 to 30% too narrow, by our tests."], "caution": "Some of these results are doubtful; see the notes after them.", "structure": {"cell": {"a": 6.443, "b": 10.71, "c": 3.843}, "sites": [["Ta", "2a", 0, 0, 0], ["Ta", "4i", 0, 0.302, 0], ["O", "2d", 0, 0, 0.5], ["O", "4j", 0, 0.3147, 0.5], ["O", "8p", 0.1913, 0.1463, 0], ["F", "2b", 0.5, 0, 0]], "relaxed_in": "r²SCAN", "starting_structure": "a calculated one from the Materials Project"}, "values": {"conductivity_W_per_m_K": null}, "ground_state": {"method": "r²SCAN", "program": "our DFT code", "energy_above_hull_meV_per_atom": 0, "magnetic_order": "none"}, "notes_on_the_results": {"notes": ["No conductivity was calculated, since the Boltzmann equation needs every phonon to be real.", "There are imaginary modes at 3 of the 9 wavevectors that were calculated. The lowest calculated mode is 54i cm⁻¹ at Γ. It has 92% of its kinetic energy on Ta, and moves the atoms mostly along c. Ta moves furthest. So the crystal would distort at 0 K, unless zero-point motion prevents it. Heat can make such a structure stable, which harmonic phonons can't show.", "The remaining notes are on the crystal's structure and ground state.", "Learned potentials relaxed some other structures of this formula and put them higher, and DFT didn't calculate them, so one may still be lower."]}, "run_times": {"this_property": ["Our DFT code, r²SCAN single point, 15 runs (11 atoms, 128 k-points): 10 to 21 s each on 4 vCPUs (AMD EPYC), summing to 4.6 min.", "Our DFT code, r²SCAN single point, 60 runs: from 9 s (22 atoms, 64 k-points) to 35 s (44 atoms, 32 k-points) on 16 vCPUs (AMD EPYC), summing to 17 min.", "Our DFT code, r²SCAN DFPT permittivity and Born charges with their ground state (11 atoms, 72 k-points, further k-points of its own for the field's response): 14 s on 16 vCPUs (AMD EPYC).", "phonopy, phonon spectrum and thermal properties from given force constants (11 atoms): 3 s on 4 vCPUs (AMD EPYC).", "phonopy, phonon density of states from given force constants (11 atoms): 2 s on 4 vCPUs (AMD EPYC).", "Together these used 4.9 vCPU-hours."]}}